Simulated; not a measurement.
{"formula": "CrPt2Si3", "space_group": "Pmc2_1", "property": "electric field gradients and quadrupole couplings", "method": {"name": "r²SCAN", "program": "dft", "known_error": "These runs use the DFT code's usual PAW data, as the ground state did."}, "notes": ["The gradients are for atoms at rest. Vzz is the tensor's principal value of largest size. A coupling is the size of eQVzz/h, for the isotope's tabulated quadrupole moment Q (Stone, IAEA, INDC(NDS)-0833, 2021). A site's number counts its element's sites in the structure's order.", "Spin–orbit coupling is left out, which can move the gradients at and beside Pt. In our tests it moved some heavy elements' by next to nothing, and Bi's in Bi₂Se₃ by over half.", "The gradients are those of the magnetic state, whose order, uneven filling of the orbitals or slight distortion can give a site a gradient or an asymmetry that the structure's symmetry forbids. Where it makes a site's atoms differ, the largest is given. An NQR line leaves out the hyperfine field of that order, which would split it.", "The remaining notes are on the crystal's structure and ground state.", "r²SCAN puts the magnetic metals Cr, Fe and Co too low in energy beside many of their compounds, so one that has been made can seem unstable, most of all where that element is among its competing phases.", "r²SCAN can give a metal moments that are too large, or that the real one lacks, and can choose the wrong order."], "caution": "Some of these results are doubtful; see the notes after them.", "values": {"sites": {"Cr": {"Vzz_1e21_V_per_m2": -3.6, "asymmetry": 0.5, "isotope": "53Cr", "quadrupole_coupling_size_MHz": 13.1, "highest_NQR_line_MHz": 6.79}, "Pt1": {"Vzz_1e21_V_per_m2": 12.7, "asymmetry": 0.64, "Vzz_axis": "along a"}, "Pt2": {"Vzz_1e21_V_per_m2": 11.1, "asymmetry": 0.25, "Vzz_axis": "along a"}, "Si1": {"Vzz_1e21_V_per_m2": -3.15, "asymmetry": 0.6}, "Si2": {"Vzz_1e21_V_per_m2": -4.28, "asymmetry": 0.75}, "Si3": {"Vzz_1e21_V_per_m2": 3.21, "asymmetry": 0.63}}}, "structure": {"cell": {"a": 3.424, "b": 8.981, "c": 5.424}, "sites": [["Cr", "2a", 0, 0.1081, 0], ["Pt", "2a", 0, 0.2015, 0.4976], ["Pt", "2b", 0.5, 0.4663, 0.5014], ["Si", "2a", 0, 0.3671, 0.1558], ["Si", "2b", 0.5, 0.0482, 0.3119], ["Si", "2b", 0.5, 0.2711, 0.8221]], "relaxed_in": "r²SCAN", "starting_structure": "a guess, made by putting other elements into another crystal's structure, and relaxing or resizing it with learned potentials"}, "ground_state": {"method": "r²SCAN", "program": "dft", "energy_above_hull_meV_per_atom": 25, "magnetic_order": "antiferromagnetic"}, "notes_on_the_results": {"notes": ["By Löwdin's projections in the DFT code, Pt1's d orbitals hold 8.94 electrons, and dxy + dx²−y² − (dxz + dyz)/2 − dz² is −0.05, with z along the axis of Vzz; Pt2's d orbitals hold 8.94 electrons, and dxy + dx²−y² − (dxz + dyz)/2 − dz² is −0.08, with z along the axis of Vzz. These counts move charge from anions to cations, so they compare only between sites with like neighbours, and to about 0.03 electron. A positive imbalance makes Vzz more positive, but uneven p orbitals, which aren't counted, often outweigh it.", "The gradient at Pt1 and Pt2 is what is left of large parts that cancel.", "At Cr, Si1, Si2 and Si3, a coarser mesh of k-points may change the gradient by up to a quarter, or by 0.04 × 10²¹ V/m² where it is small.", "We haven't compared a gradient at Pt1 and Pt2 with measurement, so the known error doesn't cover it."]}, "run_times": {"this_property": ["r²SCAN single point with electric field gradients (24 atoms, 560 k-points, spin-polarised): 4.9 min on 16 vCPUs (Intel Xeon).", "r²SCAN single point with electric field gradients on a coarser k-mesh as a check (24 atoms, 280 k-points, spin-polarised): 91 s on 16 vCPUs (Intel Xeon).", "r²SCAN single point (24 atoms, 280 k-points, spin-polarised): 1.8 min on 16 vCPUs (AMD EPYC).", "Together these used 2.2 vCPU-hours."]}}